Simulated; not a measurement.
{"material": "amorphous B₄₀H₃₁N₂₉ at 2.009 g/cm³", "nominal_atomic_percent": {"B": 40.0, "H": 31.0, "N": 29.0}, "how_its_cells_were_made": "Learned potentials (NEPs) cooled 6 melts of about 128 atoms (starting temperature 3300 to 3800 K) at 7.2 to 120 K/ps, at the stated density. Of several coolings of each, the amorphous one of lowest energy was annealed by the learned potential PET-MAD. The amorphous ones were 6 from NEP89. VASP, in r²SCAN+rVV10 without spin, then relaxed each glass's atoms at 0 K. Springs hindered gas molecules from forming while it was hot. The density is an input. So fast a quench leaves far more dangling bonds than a real film has, and the composition may really crystallise or unmix.", "cells": 6, "density": {"method": "It's an input.", "g_per_cm3": 2.01}, "pressure": {"method": "The static pressure at that density, in r²SCAN+rVV10 by our DFT code.", "known_error": "It was within 1.5 GPa of VASP's in 19 films. It depends on the quench, and isn't a prediction of a deposited film's stress.", "gpa": 4.8}, "thermal_conductivity": {"method": "Calculated by the harmonic theory of Allen and Feldman, in r²SCAN+rVV10 without spin, by our plane-wave PAW DFT code. That relaxed each cell's atoms again at its volume, to 0.003 eV/Å, and found its force constants by perturbation theory, at 500 eV and the k-point (¼, ¼, ¼). They were interpolated to 4×4×4 wavevectors, with the long-ranged forces of the Born charges. A mode's diffusivity sums its couplings to the others by the heat flux, and we gave that sum's delta function a Gaussian's standard deviation of 2.2 to 2.3 meV, which is four spacings of the lower half of the modes. The modes have Bose–Einstein statistics, and the structure is frozen at every temperature. Anharmonicity, the long free paths of sound waves, any electrons' heat and a film's interfaces are left out.", "known_error": "It failed its check, and can read far too low. For 17 films of silicon nitride, silicon and carbon at room temperature, it gave a median 0.7 of the measured value, and 0.4 to 1.0 for eight in ten. It told them apart no better than one constant does. Hydrogenated silicon came out at a third of the measured value, and a bulk diamond-like carbon at under a tenth. Three carbon films read 0.8 to 1.5 at room temperature, and 0.4 to 0.9 at 100 K.", "numerical_tests": "In tests on ten networks' cells, more k-points moved the value at 300 K by 1% or less, and the Born charges' forces by up to 3%. Twice the atoms raised silicon's by 11%. VASP's force constants, with our own sum, agreed within about 1% in one cell.", "cautions": ["Some of these results are doubtful; see the notes after them."], "at_300_k_w_per_m_k": 1.16, "its_standard_error_over_the_cells": 0.03, "by_cell_at_300_k_w_per_m_k": {"1": 1.16, "2": 1.22, "3": 1.06, "4": 1.18, "5": 1.1, "6": 1.27}, "thermal_diffusivity_at_300_k_mm2_per_s": 0.564, "by_temperature_w_per_m_k": {"100 K": 0.381, "150 K": 0.615, "200 K": 0.827, "250 K": 1.01, "300 K": 1.16, "400 K": 1.4, "500 K": 1.56, "600 K": 1.67}, "notes_on_the_results": {"cautions": ["In cells 1, 3, 5 and 6, halving or doubling the Gaussian changes the value at 100 K by 11 to 16%."]}}, "minimum_thermal_conductivity": {"method": "Cahill and Pohl's formula, for comparison, with the speeds of sound from Voigt's averages of VASP's r²SCAN+rVV10 elastic constants. For those a learned potential proposed how the ions follow a strain.", "known_error": "For 17 films, the value at 300 K was a median 0.75 of the measured one, and 0.55 to 1.5 for eight in ten. It told them apart no better than one constant does.", "longitudinal_and_transverse_speeds_km_per_s": [9.74, 5.5], "at_300_k_w_per_m_k": 1.9, "at_high_temperature_w_per_m_k": 3.1}, "thermodynamics": {"method": "Our harmonic sums over the same r²SCAN+rVV10 modes of our DFT code, at constant volume.", "known_error": "They weren't checked against measurements. They leave out anharmonicity, expansion, the glass transition and the configurational entropy.", "heat_capacity_j_per_g_k": {"100 K": 0.208, "150 K": 0.398, "200 K": 0.608, "250 K": 0.822, "300 K": 1.03, "400 K": 1.39, "500 K": 1.67, "600 K": 1.88}, "vibrational_entropy_at_300_k_j_per_k_and_mole_of_atoms": 6.03, "zero_point_energy_mev_per_atom": 190.0}, "vibrations": {"method": "Our sums over the same harmonic r²SCAN+rVV10 modes and Allen–Feldman diffusivities of our DFT code, with the cells pooled. A participation ratio is 1 where all atoms share a mode's energy equally.", "known_error": "They weren't checked against measurements. In four cells of various glasses, VASP's wavenumbers agreed within about 5 cm⁻¹ (root mean square). So small a cell describes the lowest band poorly, and overstates a localised mode's participation ratio.", "columns": ["per cent of the modes", "their mean diffusivity in mm²/s", "per cent of the conductivity at 300 K", "their mean participation ratio at Γ", "per cent of the infrared intensity at Γ, by the Born charges of every cell"], "by_wavenumber_per_cm": {"0 to 200": [5.0, 1.096, 26.2, 0.29, 0.3], "200 to 400": [11.2, 0.678, 31.8, 0.34, 1.3], "400 to 600": [13.0, 0.527, 21.5, 0.36, 3.0], "600 to 800": [15.7, 0.384, 12.9, 0.34, 7.4], "800 to 1000": [14.2, 0.256, 4.7, 0.27, 8.2], "1000 to 1200": [13.8, 0.184, 1.8, 0.23, 16.6], "1200 to 1400": [11.3, 0.184, 0.8, 0.19, 31.2], "1400 to 1600": [4.9, 0.195, 0.2, 0.11, 14.7], "1600 to 1800": [0.4, 0.005, 0.0, 0.02, 0.5], "1800 to 2000": [0.3, 0.016, 0.0, 0.01, 1.5], "2000 to 2200": [0.6, 0.007, 0.0, 0.01, 1.7], "2200 to 2400": [0.5, 0.006, 0.0, 0.01, 1.9], "2400 to 2600": [1.8, 0.004, 0.0, 0.01, 2.9], "2600 to 2800": [2.2, 0.003, 0.0, 0.01, 2.1], "2800 to 3000": [0.5, 0.0, 0.0, 0.01, 0.4], "3000 to 3200": [0.2, 0.003, 0.0, 0.01, 0.8], "3200 to 3400": [1.8, 0.002, 0.0, 0.01, 2.9], "3400 to 3600": [2.3, 0.001, 0.0, 0.01, 2.3], "3600 to 3800": [0.2, 0.0, 0.0, 0.01, 0.1]}}, "dielectric_response": {"method": "Perturbation theory in r²SCAN+rVV10 by our DFT code, on a shifted 2×2×2 mesh, with the ions' part from the harmonic modes at Γ. One soft mode can dominate that part in a cell, so these are medians over every cell.", "known_error": "These weren't checked against measurements, and defect levels in a quenched cell's gap can inflate them. In 16 cells the electronic constant was a median 7% above that of a method in VASP, and the static one 11%.", "electronic_dielectric_constant": 4.0, "static_dielectric_constant": 5.95, "mean_born_charges_e": {"B": 1.39, "H": -0.04, "N": -1.89}}, "run_times": ["r²SCAN+rVV10 relaxation, perturbation theory with a field and Allen–Feldman sums in our DFT code, 6 runs (126 to 130 atoms): 510 to 659 s each on 16 vCPUs (AMD EPYC)."]}